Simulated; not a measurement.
{"material": "amorphous Hf₃₁La₂₄Sr₂₄Al₂₁ oxide", "nominal_atomic_percent": {"Al": 8.28, "Hf": 12.23, "La": 9.47, "O": 60.55, "Sr": 9.47}, "how_its_cells_were_made": "The learned potential PET-MAD-S 1.6 cooled 6 melts of about 101 atoms (starting temperature 4200 to 4500 K) at 93 to 99 K/ps, with its pressure corrected to DFT's, to 45% of their starting temperature, and then to 300 K in a few ps. VASP, in r²SCAN+rVV10 without spin, then relaxed each glass's atoms and volume at 0 K. Springs kept the hot anions from pairing. So fast a quench leaves more disorder than a real glass has, and the composition may really crystallise or unmix.", "cell": "Number 4 of 6. One cell's values scatter about the glass's.", "atoms_in_the_cell": {"Al": 9, "Hf": 12, "La": 9, "O": 60, "Sr": 9}, "structure": {"method": "A learned potential's quench, last relaxed in r²SCAN+rVV10 by our DFT code.", "cubic_cell_side_angstrom": 11.263, "positions_angstrom": {"Al": [[7.36, 6.12, 9.33], [4.81, 4.75, 9.07], [8.01, 1.27, 1.58], [5.49, 6.73, 2.93], [11.05, 1.71, 2.91], [5.27, 4.4, 4.4], [10.31, 8.87, 7.95], [3.67, 2.9, 6.81], [9.83, 5.6, 7.68]], "Hf": [[7.53, 10.42, 6.74], [10.37, 7.96, 5.19], [0.28, 4.24, 0.72], [1.05, 7.44, 2.83], [6.83, 7.43, 0.52], [5.03, 10.27, 1.23], [7.38, 6.69, 6.01], [2.39, 10.72, 3.19], [1.54, 3.98, 8.99], [1.69, 9.5, 10.65], [5.75, 4.28, 1.03], [2.47, 10.99, 7.26]], "La": [[5.07, 8.64, 8.78], [5.23, 1.51, 9.23], [10.53, 0.3, 5.56], [8.59, 4.68, 3.36], [4.44, 8.92, 5.07], [2.8, 3.64, 3.0], [8.54, 3.36, 10.53], [2.98, 6.3, 0.09], [5.34, 1.12, 3.99]], "O": [[2.09, 3.54, 7.05], [0.51, 11.04, 11.11], [0.9, 8.14, 0.87], [5.53, 3.71, 10.36], [11.16, 3.1, 10.25], [0.09, 8.62, 9.37], [0.96, 5.44, 10.56], [6.99, 5.83, 2.4], [6.79, 0.07, 2.14], [3.15, 1.33, 2.85], [4.22, 3.19, 5.15], [2.66, 10.69, 9.26], [0.47, 0.09, 3.07], [7.45, 2.96, 1.35], [9.09, 5.38, 9.26], [2.95, 10.16, 1.03], [6.08, 7.34, 4.55], [5.0, 3.6, 7.74], [9.19, 10.19, 8.18], [4.46, 10.43, 3.21], [9.55, 7.34, 7.21], [6.82, 4.76, 5.07], [9.4, 4.66, 6.26], [0.29, 5.36, 7.86], [2.95, 8.06, 9.91], [7.14, 5.61, 7.64], [4.98, 0.6, 0.07], [8.8, 6.83, 4.53], [3.65, 3.96, 1.0], [7.6, 2.11, 9.01], [5.76, 8.37, 2.2], [10.74, 8.61, 3.32], [5.75, 9.08, 11.03], [6.29, 10.71, 8.35], [6.67, 8.39, 6.88], [9.34, 1.33, 2.73], [9.83, 4.89, 1.27], [8.45, 8.45, 1.12], [0.19, 9.03, 6.59], [2.52, 10.78, 5.16], [0.79, 2.63, 1.78], [0.67, 0.56, 7.34], [7.74, 7.76, 9.88], [3.39, 9.05, 7.11], [9.02, 9.59, 5.4], [11.16, 2.43, 4.47], [0.57, 6.64, 4.69], [8.85, 0.78, 0.12], [5.47, 3.39, 2.95], [5.49, 6.35, 9.43], [2.76, 2.56, 9.54], [1.38, 5.51, 2.06], [7.3, 5.48, 11.1], [2.52, 8.57, 3.38], [6.17, 10.58, 5.24], [4.26, 5.68, 3.74], [3.86, 1.16, 7.09], [3.11, 5.29, 9.09], [8.37, 0.93, 6.2], [5.03, 6.25, 1.13]], "Sr": [[10.28, 10.23, 1.48], [10.09, 7.04, 10.89], [7.55, 3.21, 6.89], [10.61, 0.82, 9.38], [7.79, 10.26, 10.2], [7.68, 9.16, 3.42], [1.77, 7.31, 7.9], [2.53, 1.35, 0.25], [0.43, 4.38, 5.62]]}}, "density": {"method": "The volume that VASP's r²SCAN+rVV10 gave after the learned potential's quench.", "known_error": "It was 4% from the measured density (root mean square) in 45 oxide glasses and dense films.", "g_per_cm3": 6.26}, "thermal_conductivity": {"method": "Calculated by the harmonic theory of Allen and Feldman, in r²SCAN+rVV10 without spin, by our plane-wave PAW DFT code. That relaxed the cell's atoms again at its volume, to 0.003 eV/Å, and found its force constants by perturbation theory, at 500 eV and Γ. They were interpolated to 4×4×4 wavevectors, with the long-ranged forces of the Born charges. A mode's diffusivity sums its couplings to the others by the heat flux, and we gave that sum's delta function a Gaussian's standard deviation of 1 meV, which is four spacings of the lower half of the modes. The modes have Bose–Einstein statistics, and the structure is frozen at every temperature. Anharmonicity, the long free paths of sound waves, any electrons' heat and a film's interfaces are left out.", "known_error": "It usually reads low, and it failed its check on films. For about 55 bulk oxide glasses at room temperature, it gave a median 0.8 of the measured value, and 0.65 to 1.1 for eight in ten. About a quarter of those were measured as diffusivities, which we multiplied by our own heat capacities. For 19 oxide and nitride films the median was 0.8 too, but that range was 0.5 to 1.6, and it predicted the changes between one laboratory's films no better than assuming none. In–Zn and In–Ga–Zn oxides read 0.45 to 0.75, and no oxide of Hf or Zr could be checked. Other temperatures are nearly unchecked, and the cold values can be much lower still, as Si₃N₄'s was at 100 K.", "at_300_k_w_per_m_k": 0.74, "along_x_y_and_z_at_300_k_w_per_m_k": [0.712, 0.7, 0.808], "by_temperature_w_per_m_k": {"100 K": 0.397, "150 K": 0.53, "200 K": 0.626, "250 K": 0.693, "300 K": 0.74, "400 K": 0.798, "500 K": 0.83, "600 K": 0.849}}, "dielectric_response": {"method": "Perturbation theory in r²SCAN+rVV10 by our DFT code, on a shifted 2×2×2 mesh, with the ions' part from the harmonic modes at Γ. One soft mode can dominate that part in a cell.", "known_error": "These weren't themselves checked against measurements. In 356 oxide cells both constants were a median 2% above those of a method in VASP, whose static constant erred by about 25% against measured oxides. That one was 1.6 to 1.8 times too high for five of nine films with much La or Zr, and only 0.4 to 0.6 of the four highest measured constants, those of Nb₂O₅, SrTa₂O₆, LaLuO₃ and a bismuth borate.", "electronic_dielectric_constant": 3.71, "static_dielectric_constant": 19.4, "mean_born_charges_e": {"Al": 2.69, "Hf": 4.62, "La": 4.05, "O": -2.31, "Sr": 2.5}}, "run_times": ["r²SCAN+rVV10 relaxation, perturbation theory with a field and Allen–Feldman sums in our DFT code (99 atoms): 656 s on 16 vCPUs (AMD EPYC)."]}